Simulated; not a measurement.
{"formula": "Nb6PdSn", "space_group": "Cmmm", "property": "optical response and colour of a metal", "method": {"name": "r²SCAN", "program": "dft", "known_error": "In our tests on 21 metals, its reflectance near 633 nm missed the measured one by 4 percentage points in the median, but by 19 to 28 in copper, TiN and AuAl₂, and in an earlier test by 38 in VN."}, "notes": ["The spectrum is that of independent particles, without local fields or spin–orbit coupling. The free electrons' damping isn't calculated, but taken as 0.1 eV. The transitions between bands are smeared by 0.1 eV, and their lifetimes, which would smooth peaks and dips, are left out.", "A reflectance is a flat surface's at normal incidence, and the colour is that of its mirror reflection in daylight. They and ε are means over polarisations. The film is free-standing and has that mean ε, and the sunlight is AM1.5G. The sphere is far smaller than the wavelength, and a value for a range is a mean over photon energy.", "The lowest plasmon is taken as the first energy at which ε₁ rises through zero with an ε₂ under 2, or under 5 if that zero is sharp. The strongest peak of energy loss can lie far higher. Over 8 eV ε₁ often grazes zero, so the plasmon can be many eV wide, and another zero could have counted. Its energy hasn't been tested against measurement."], "structure": {"cell": {"a": 7.162, "b": 8.928, "c": 4.477}, "sites": [["Nb", "4e", 0.25, 0.25, 0], ["Nb", "4h", 0.2345, 0, 0.5], ["Nb", "4j", 0, 0.2566, 0.5], ["Pd", "2a", 0, 0, 0], ["Sn", "2b", 0.5, 0, 0]], "relaxed_in": "r²SCAN", "starting_structure": "a calculated one from the Alexandria database"}, "values": {"unscreened_plasma_energy_of_free_electrons_eV": 3.96, "least_unscreened_plasma_energy_over_polarisations_eV": 3.26, "polarisation_of_plasmon_and_onset": "along a", "lowest_plasmon_eV": 19.6, "interband_onset_eV": null, "reflectance_percent": {"450 nm": 56, "550 nm": 61, "633 nm": 62, "650 nm": 62}, "permittivity_at_633_nm": {"ε1": -2.1, "ε2": 33}, "interband_ε2": {"0.5 eV": 91, "0.75 eV": 61, "1 eV": 49, "1.25 eV": 44, "1.5 eV": 37, "2 eV": 32, "3 eV": 19, "5 eV": 11}, "plasmonic_quality_−ε1/ε2_at_633_nm": 0.06, "colour_CIELAB": {"L*": 82, "a*": 0, "b*": 4, "C*": 4}, "sunlight_absorbed_by_an_opaque_piece_percent": 37, "daylight_through_a_10_nm_film_percent": 16, "width_of_hyperbolic_range_eV": 0.0, "absorption_of_a_small_sphere_in_water_um2_per_um3": {"400 to 700 nm": 11, "700 to 1350 nm": 3.6}, "mean_interband_ε2_from_800_to_2500_nm": 53}, "ground_state": {"method": "r²SCAN", "program": "dft", "energy_above_hull_meV_per_atom": 69, "magnetic_order": "none"}, "notes_on_the_results": {"notes": ["The free electrons' plasma energy is 3.96 eV (4.6 along a, 3.9 along b and 3.3 along c). The plasmon is given for light polarised along a, where the crystal conducts best. That polarisation's ε₁ first rises through zero at 3.03 eV, but with an ε₂ of 16 that is too damped to count as a plasmon. The lowest zero that is sharp, or has little loss, is the plasmon at 19.60 eV.", "For light polarised along a, the ε₂ of the transitions between bands is already over 1 at 0.3 eV, the lowest energy that is looked at, so no onset is given. A clear window, in which it stays under 1 just above the plasmon, is looked for only where the plasmon lies under 5 eV.", "At 633 nm, depending on the polarisation, it reflects 63% along a, 64% along b and 60% along c, a contrast of 4 points.", "The absorption of a small sphere of it in water has no strong, clear peak between 0.5 and 5 eV, but rises to 49 μm² per μm³ by 5 eV. The sphere's plasmon needs ε₁ near −3.5 and a small ε₂.", "From 0.81 eV to 1.44 eV, ε₁ is negative for one polarisation and positive for another, and that is the widest of several such stretches. But to count as hyperbolic it has to be larger in size than ε₂ in both, and no such range is 0.05 eV wide. Within that stretch it comes nearest at 1.20 eV, where ε is −6.4 + 47i along a, 5.5 + 46i along b and −0.02 + 46i along c."]}, "run_times": {"this_property": ["r²SCAN single point with independent-particle optics (8 atoms, 448 k-points, 112-point k-mesh for the optics, 135 bands, k·p interpolation between the k-points): 76 s on 4 vCPUs (AMD EPYC)."]}}